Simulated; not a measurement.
{"property": "segregation of a dopant, solute or vacancy to a planar fault", "host": "Ag", "host_structure": "fcc", "fault": "intrinsic stacking fault on (1 1 1)", "guest": "W on a site of Ag", "series": ["Guests on sites of Ag at the intrinsic stacking fault on (1 1 1) in fcc Ag"], "definition": "A segregation energy is that of the cell with the guest at a site, less that with it at the reference, 13.0 Å from the fault's middle. A negative one means that the fault binds the guest.", "method": "r²SCAN, with plane waves and PAW, in a fixed periodic cell of 132 sites, in which the faults lie 26 Å apart and the guest 10.1 Å from its images. The learned potential PET-MAD, which knows no charge, relaxed 15 starts, with the guest or its neighbours pushed off each site. r²SCAN relaxed every atom, from each ideal site, keeping each start's symmetry. The plane waves faded out smoothly about a cutoff of 420 eV, with Gaussian smearing of 0.2 eV, and energies are taken to zero width. It was relaxed on 4×4×1 k-points, and its energy is on 6×6×2. The DFT code's search for lower electronic states ran on each final structure, on the coarser mesh, and included magnetic ones. PBEsol and RPBE repeated the main sites as single points on r²SCAN's structures, at 330 and 330 eV. The structures were scaled by 0.988 for PBEsol and 1.026 for RPBE, which brings the pure host to that functional's own volume. There is no spin–orbit coupling, and no vibration or temperature. Neighbours are listed out to 3.54 Å, or to 1.22 times the nearest one's distance if that is more.", "known_errors": "No segregation energy has been checked directly. The changes that they imply in an intrinsic fault's energy missed their check against four measured alloys of Cu and Ag, with 5 to 10% of solute: all fell, as measured, but the median error was 75% (8 mJ/m²), and the three of Cu fell too far. Wider or longer cells, or denser k-meshes, moved the energies of ten substitutional solutes in nonmagnetic elemental metals by 0.005 eV (5%) on average, and at most by 0.02. Larger cells weren't tried in compounds. A search with three times the starts and no symmetry changed one of 13 cases drawn at random, none of them an interstitial, by over 0.01 eV. That was Ni in TiN, by 0.06, which can leave its site in several directions. A metal's expansion is an estimate, corrected by the finer mesh's stress and a guessed stiffness, and can differ by 0.05 Å from its relaxed structure's.", "doubts": ["Some of these results are doubtful; see the notes after them."], "segregation_energy_on_the_site_nearest_the_fault's_middle_eV": {"r2SCAN": 0.041, "PBEsol": 0.094, "RPBE": 0.04}, "agreement": "The methods agree on the sign. They span 0.054, or 93% of their mean size.", "lowest_site_near_the_fault": {"height_ang": -5.93, "segregation_energy_eV": {"r2SCAN": 0.004, "PBEsol": 0.002, "RPBE": 0.003}}, "sites": [{"height_ang": -1.19, "segregation_energy_eV": {"r2SCAN": 0.041, "PBEsol": 0.094, "RPBE": 0.04}, "r2SCAN": {"without_the_guest": {"stacking": "hexagonal", "neighbours_ang": "9 Ag at 2.904, 3 Ag at 2.910", "bader_charge_e": 0.0}, "neighbours_ang": "9 Ag at 2.891, 3 Ag at 2.899", "move_off_the_site_ang": 0.0, "bader_charge_e": 0.59, "moment_muB": 2.23, "segregation_on_the_coarser_mesh_eV": 0.047}}, {"height_ang": -3.56, "segregation_energy_eV": {"r2SCAN": 0.014, "PBEsol": 0.023, "RPBE": 0.013}, "r2SCAN": {"without_the_guest": {"stacking": "cubic", "neighbours_ang": "12 Ag at 2.904", "bader_charge_e": 0.0}, "neighbours_ang": "9 Ag at 2.888, 3 Ag at 2.891", "move_off_the_site_ang": 0.0, "bader_charge_e": 0.6, "moment_muB": 2.13, "segregation_on_the_coarser_mesh_eV": 0.017}}, {"height_ang": -5.93, "segregation_energy_eV": {"r2SCAN": 0.004, "PBEsol": 0.002, "RPBE": 0.003}, "r2SCAN": {"without_the_guest": {"stacking": "cubic", "neighbours_ang": "12 Ag at 2.903", "bader_charge_e": 0.0}, "neighbours_ang": "12 Ag at 2.888", "move_off_the_site_ang": 0.0, "bader_charge_e": 0.6, "moment_muB": 2.11, "segregation_on_the_coarser_mesh_eV": 0.007}}, {"height_ang": -10.67, "segregation_energy_eV": {"r2SCAN": 0.001}, "r2SCAN": {"without_the_guest": {"stacking": "cubic", "neighbours_ang": "12 Ag at 2.903", "bader_charge_e": 0.0}, "neighbours_ang": "12 Ag at 2.888", "move_off_the_site_ang": 0.0, "bader_charge_e": 0.6, "moment_muB": 2.1, "segregation_on_the_coarser_mesh_eV": 0.0}}, {"height_ang": 13.04, "role": "the reference", "stands_at_eV": 0.0, "r2SCAN": {"without_the_guest": {"stacking": "cubic", "neighbours_ang": "12 Ag at 2.903", "bader_charge_e": 0.0}, "neighbours_ang": "12 Ag at 2.888", "move_off_the_site_ang": 0.0, "bader_charge_e": 0.6, "moment_muB": 2.1}}], "change_in_the_fault's_energy_for_each_percent_of_those_sites_mJ_per_m2": {"about": "It's an estimate for dilute guests spread at random, with no segregation. One part sums the energies on the 6 atomic planes of Ag nearest the fault, and is uncertain by about 0.7, from the reference alone. The other is from the fault's own stress, as each per cent changes the lattice by −0.011%, taken as alike along all axes.", "r2SCAN": 2.6, "its_parts": {"from_the_sites": 2.6, "from_the_lattice": 0.0}}, "relaxation_volume_at_the_reference_from_the_cell's_pressure_r2SCAN_ang3": -0.6, "clean_fault_r2SCAN": {"energy_mJ_per_m2": 18.7, "expansion_along_the_normal_ang": 0.02, "volume_for_each_site_ang3": 17.3}, "perfect_crystal_r2SCAN": {"space_group": "Fm-3m (225)", "unstrained_cell_to_which_the_indices_refer": {"a_ang": 4.105, "b_ang": 4.105, "c_ang": 4.105, "alpha": 90.0, "beta": 90.0, "gamma": 90.0}, "bulk_modulus_at_fixed_shape_and_sites_GPa": 103}, "structures_r2SCAN": {"about": "The atoms are those nearest the guest, in Å from it, with z along the fault's normal.", "cell_ang": [[8.708, -5.028, 0.0], [0.0, 10.055, 0.0], [0.0, 0.0, 26.087]], "at_a_height_of_-1.19_ang": ["W 0.000 0.000 0.000", "Ag 1.449 2.502 0.003", "Ag 2.891 0.004 0.003", "Ag -1.442 -2.505 0.003", "Ag 1.442 -2.505 0.003", "Ag -2.891 0.004 0.003", "Ag -1.449 2.502 0.003", "Ag 1.444 0.834 -2.363", "Ag 0.000 -1.668 -2.363", "Ag -1.444 0.834 -2.363", "Ag 1.442 0.832 2.373", "Ag 0.000 -1.665 2.373", "Ag -1.442 0.832 2.373", "Ag -2.906 -1.678 -2.372", "Ag 2.906 -1.678 -2.372", "Ag 0.000 3.356 -2.372", "Ag -2.906 -1.678 2.384", "Ag 2.906 -1.678 2.384", "Ag 0.000 3.355 2.384", "Ag 0.000 0.000 4.756", "Ag -4.348 -2.511 0.003", "Ag 0.000 5.021 0.003", "Ag 4.348 -2.511 0.003", "Ag -1.452 -0.839 -4.740", "Ag 0.000 1.677 -4.740", "Ag 1.452 -0.839 -4.740", "Ag 1.451 -4.192 -2.371", "Ag -2.904 3.353 -2.371", "Ag 1.451 -4.190 2.382", "Ag -2.904 3.352 2.382"], "at_the_reference": ["W 0.000 0.000 0.000", "Ag 1.444 0.834 -2.356", "Ag -1.444 -0.834 2.356", "Ag 1.444 -0.834 2.356", "Ag 0.000 -1.668 -2.356", "Ag 0.000 1.668 2.356", "Ag -1.444 0.834 -2.356", "Ag 1.445 2.502 0.000", "Ag 2.889 0.000 0.000", "Ag -1.445 -2.502 0.000", "Ag 1.445 -2.502 0.000", "Ag -2.889 0.000 0.000", "Ag -1.445 2.502 0.000", "Ag 2.910 1.680 2.375", "Ag -2.910 -1.680 -2.375", "Ag 0.000 -3.361 2.375", "Ag 2.910 -1.680 -2.375", "Ag -2.910 1.680 2.375", "Ag 0.000 3.361 -2.375", "Ag 1.452 0.838 4.736", "Ag -1.452 -0.838 -4.736", "Ag 0.000 -1.676 4.736", "Ag 1.452 -0.838 -4.736", "Ag -1.452 0.838 4.736", "Ag 0.000 1.676 -4.736", "Ag 2.901 -3.353 2.369", "Ag 1.453 -4.189 -2.369", "Ag -1.453 4.189 2.369", "Ag -2.901 3.353 -2.369", "Ag 0.000 -5.028 0.000"]}, "notes_on_the_results": {"doubts": ["In PBEsol the largest moments at the main sites are 0, 0, 0 and 0 μB, unlike r²SCAN's, so its energies are of another magnetic state."]}, "run_times": ["r²SCAN relaxation of the perfect crystal, in the DFT code (1 atoms): 11 s on 8 vCPUs (AMD EPYC).", "r²SCAN relaxation of a fault, with single points of it and of the perfect crystal, in the DFT code (11 atoms): 228 s on 16 vCPUs (AMD EPYC).", "a search of a guest's sites and forms on the learned potential PET-MAD (132 atoms): 37 s on 16 vCPUs (Intel Xeon).", "r²SCAN runs of the wide cell without a guest, in the DFT code, 2 runs (132 atoms): 67 to 190 s each on 16 vCPUs (AMD EPYC).", "r²SCAN relaxation and single point of a guest at one site, in the DFT code, 5 runs (132 atoms): 2,278 to 3,422 s each on 16 vCPUs (AMD EPYC).", "PBEsol search for the perfect crystal's volume, in the DFT code (1 atoms): 5 s on 8 vCPUs (AMD EPYC).", "PBEsol single points on r²SCAN's structures, in the DFT code, 4 runs (132 atoms): 416 to 877 s each on 16 vCPUs (AMD EPYC).", "RPBE search for the perfect crystal's volume, in the DFT code (1 atoms): 6 s on 8 vCPUs (AMD EPYC).", "RPBE single points on r²SCAN's structures, in the DFT code, 4 runs (132 atoms): 409 to 988 s each on 16 vCPUs (AMD EPYC)."]}